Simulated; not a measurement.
{"film": "amorphous In–Zn oxide (In:Zn = 1:2)", "defect": "an oxygen vacancy", "method": "Plane-wave PAW DFT in VASP 6.6.1, with the potentials In_d, Ga_d_GW, Zn, O and H, at 450 eV, in a periodic amorphous cell of about 72 metal atoms, made self-consistent at the one k-point (¼, ¼, ¼). Each run begins with a rough one in PBEsol, which in a charged cell gives a BRMIX warning, as it starts from neutral atoms. Every run is a single point at a structure that r²SCAN relaxed in our DFT code, in a cell that a learned potential had quenched. A defect's structure is a minimum from a search about one site. It needn't be the lowest there, nor its charge the stable one. The cell has one defect for about 100 O, and a uniform background cancels any charge. Its O are matched to the perfect film's by the least movement, which also names any vacant site, and a distance from the defect is from the nearest of that site and its H. r²SCAN and LAK are meta-GGAs, and HSE06 is a screened hybrid. A quadrupole coupling, as NMR sees it, is C_Q = eQV_zz/h, where V_zz is the largest principal value in size of the electric field gradient at the nucleus, with the atoms at rest and no spin. η is that tensor's asymmetry, from 0 to 1, and near 1 the sign of C_Q means little. Q is 2.85783 for ²H, −25.58 for ¹⁷O, 772 for ¹¹⁵In, 107 for ⁷¹Ga and 122 for ⁶⁷Zn, in mb (Pyykkö, Mol. Phys. 116, 1328, 2018), the last good to 8%. The cores are frozen, so their polarisation is left out. The atoms described are any H, any hydroxyl's O, the nearest metal to any H on metal and, where electrons are trapped, the nearby metal or pair of metals whose spheres gain most s electrons in r²SCAN. Beside an H, those must also match the metals that hold the electrons in our DFT code. If that leaves no O or no metal, the most changed one is added, which is that within 4 Å whose 1s level the defect moves most, up or down. In, Ga and Zn count as bonded to O within 2.65, 2.35 and 2.5 Å, and to H within 2.45, 2.2 and 2.25, and H to O within 1.3.", "film's_making": "The film is modelled by 7 cubic, periodic and stoichiometric cells of 156 atoms, with no surface and no hydrogen of their own. A learned potential cooled each from a melt, at 10 K/ps from 1,900 to 700 K, at no pressure. 1 more of this film's cells was dropped for beginning to crystallise. r²SCAN relaxed the cells to zero pressure, though a cube keeps a shear stress of about 1 GPa, and aged them: it put a vacancy (neutral, and +2) or a proton at each O, or a hydride beside each metal atom, relaxed, undid that and relaxed again, and kept any form that was over 0.04 eV lower with no O–O or metal–metal bond. A wider search can still find lower ones. A sputtered or ALD film isn't made so, and its structure may differ.", "known_errors": "Against PySCF's r²SCAN with all electrons in 11 small molecules, the gradients at In, Ga and Zn were on average 10 to 12% too small with the usual potentials, and 2 to 4% with semicore ones, which free the next s and p shells. With either they were about 4% too small at O, and 3% too large at H. In four cells of amorphous InGaZnO₄, semicore potentials raised In's by 10%, Ga's by 9% and Zn's by 4%. No value here is corrected for that. In five defects' cells with the usual potentials, a cutoff of 600 eV or four k-points moved an element's in r²SCAN by under 1% on average. No larger cell was tried, and no second code has repeated a film.", "lab_check": "Against seven measured couplings of Zn, Ga and O in crystalline oxides and hydroxides, r²SCAN's median miss was 20%, which misses our bar of 15%, LAK's 20% and HSE06's 18%. r²SCAN's were 20 to 26% too small at three Ga, 43% at the one Zn, and up to 17% too large at three O. With semicore potentials, which we tried afterwards, its median miss was 18%. We found none at In or H, or in a film.", "series": "Quadrupole couplings: oxygen vacancies in amorphous In–Zn oxide (In:Zn = 1:2)", "cell": {"name": "cell 2, site 94", "atoms_with_no_defect": "In24 Zn48 O84", "side_Å": 12.53, "film's_density_g/cm³": 6.17}, "charge": "+2", "metals_about_the_vacant_site_in_the_perfect_film": "InZn3", "atoms_within_4_Å_of_the_defect_or_described_below,_by_their_numbers_in_this_cell,_xyz_in_Å": "the vacant site: 0.00 0.00 0.00; Zn 34: 0.96 0.85 -1.52; O 107: -0.35 -0.52 2.10; Zn 26: -0.26 1.65 1.48; O 73: 0.39 2.28 -0.34; In 23: -2.08 -0.64 0.95; Zn 28: 1.43 -2.08 -1.02; O 86: 2.42 -0.39 -1.19; O 115: -1.36 1.07 -2.30; O 98: -2.24 1.56 1.28; O 111: 1.96 -2.16 0.83; O 108: -1.80 -2.49 -0.05; Zn 67: 3.16 -0.46 0.85; In 11: 1.22 -1.97 2.83; O 135: -3.62 -0.47 -0.49; O 84: 0.91 2.27 2.80; O 145: 1.13 1.01 -3.40; In 1: -1.26 3.06 -1.71; O 130: 0.41 -2.88 -2.40; Zn 30: -3.18 0.53 -2.19; Zn 29: -1.27 -2.16 -3.04", "about_this_form": ["The film doesn't go back once this defect is undone, so its changes include a lasting rearrangement."], "nuclei": [{"nucleus": "¹⁷O of atom 86", "is": "the most changed O within 4 Å", "neighbours_(and_how_many_O_each_metal_has)": "Zn at 1.94 Å (4 O), Zn at 1.97 Å (3 O), Zn at 2.07 Å (4 O), Zn at 2.17 Å (5 O)", "from_the_defect_Å": 2.73, "in_the_perfect_film": "Zn at 1.96 Å (4 O), Zn at 2.03 Å (4 O), Zn at 2.05 Å (4 O), Zn at 2.24 Å (5 O)", "moved_from_there_Å": 0.75, "in_the_perfect_film_in_r²SCAN": {"C_Q_MHz": -2.89, "η": 0.82}, "C_Q_MHz": {"r²SCAN": -2.52, "LAK": -2.47, "HSE06": -2.54}, "η": {"r²SCAN": 0.88, "LAK": 0.84, "HSE06": 0.91}}, {"nucleus": "⁶⁷Zn of atom 28", "is": "the most changed metal within 4 Å", "neighbours": "O at 1.89, 1.93 and 1.97 Å; nearest metal Zn at 2.81 Å", "from_the_defect_Å": 2.72, "in_the_perfect_film": "O at 1.96, 2.01, 2.01 and 2.03 Å; nearest metal Zn at 2.71 Å", "moved_from_there_Å": 0.79, "in_the_perfect_film_in_r²SCAN": {"C_Q_MHz": -10.4, "η": 0.09}, "C_Q_MHz": {"r²SCAN": 48.1, "LAK": 48.9, "HSE06": 48.7}, "η": {"r²SCAN": 0.51, "LAK": 0.5, "HSE06": 0.56}}], "other_atoms_within_4_Å": {"columns": "the atom (and its neighbours), its distance from the defect in Å, C_Q in MHz in the perfect film in r²SCAN, the same here in r²SCAN, LAK and HSE06, and η here in r²SCAN", "rows": ["Zn 34 (4 O) 1.99 -31.8 43.9 44.7 44.6 0.30", "O 107 (In3Zn, was In4) 2.19 2.33 -2.80 -2.64 -2.99 0.76", "Zn 26 (4 O) 2.23 26.3 29.9 30.5 30.4 0.88", "O 73 (InZn3) 2.33 1.52 1.91 1.85 1.90 0.25", "In 23 (5 O, was 6 O) 2.38 -158 289 286 307 0.68", "O 115 (InZn3) 2.88 -3.34 -2.31 -2.18 -2.48 0.30", "O 98 (InZn3) 3.02 4.77 4.86 4.61 5.04 0.41", "O 111 (InZn3) 3.03 2.21 2.92 2.81 3.02 0.63", "O 108 (In3, was In3Zn) 3.07 -2.03 2.19 1.99 2.35 0.19", "Zn 67 (5 O, was 4 O) 3.31 25.0 19.9 20.2 20.1 0.61", "In 11 (6 O) 3.66 -147 144 143 152 0.45", "O 135 (In2Zn2) 3.68 2.19 2.03 1.90 2.17 0.53", "O 84 (In2Zn2) 3.72 -2.02 -1.52 -1.40 -1.62 0.25", "O 145 (InZn3) 3.72 2.32 -2.22 -2.15 -2.23 0.83", "In 1 (5 O) 3.73 150 -218 -216 -231 0.45", "O 130 (Zn4) 3.77 2.83 2.52 2.44 2.58 0.52", "Zn 30 (4 O) 3.90 -23.1 -27.7 -28.0 -29.0 0.84", "Zn 29 (3 O) 3.94 48.0 48.9 50.0 49.3 0.20"]}, "run_times": ["r²SCAN ground state, with core levels and field gradients, in VASP, 2 runs (155 to 156 atoms): 492 to 508 s each on 16 vCPUs (AMD EPYC).", "LAK ground state, with core levels and field gradients, in VASP (155 atoms): 658 s on 16 vCPUs (Intel Xeon).", "HSE06 ground state, with core levels and field gradients, in VASP (155 atoms): 1,968 s on 16 vCPUs (Intel Xeon)."]}